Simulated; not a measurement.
{"formula": "PbCdI4", "space_group": "C2/m", "property": "relaxed structure and formation energy", "method": {"name": "r²SCAN+rVV10", "program": "dft", "known_error": "On layered crystals in our tests, it missed measured formation enthalpies by 0.08 eV per atom and volumes by 1.9% on average. Its competing phases and elements may have used any of our builds. Put on one zero, their energies agreed within 0.13 meV per atom in nine of ten, but about one magnetic run in fifty ended in another state."}, "notes": ["A learned potential took the relaxation's first steps, and DFT finished it. No distortion of lower symmetry was looked for, except any that an order of spins or orbitals brings, so the crystal may be unstable against one.", "The values with spin–orbit coupling rest on a further run, with no atom moved. All the others leave it out. In our tests on four compounds of Pb, formation energies lay 0.12 eV per atom below measured enthalpies on average without the coupling, and 0.03 below with it.", "The hull is built from a list of measured and predicted phases of these elements, in the same method. Most of those were relaxed by a learned potential and then loosely by DFT, which in a few left the potential's cell as it was.", "Without spin–orbit coupling, which lowers free atoms of Tl, Pb, Bi and Po, the cohesive energy is too high.", "A label such as I1 counts that element's sites, in the structure's order.", "The formation energy is relative to fcc Pb, hcp Cd and solid I₂.", "Our list of phases has no other structure of this formula, so none was compared.", "Without spin–orbit coupling, the gap in r²SCAN+rVV10 of a halide of Tl or Pb is typically about 10% too narrow.", "With spin–orbit coupling a gap in r²SCAN+rVV10 is usually too narrow, so it needn't be nearer the real one than the gap without."], "structure": {"cell": {"a": 15.826, "b": 4.379, "c": 7.738, "beta": 118.32}, "sites": [["Pb", "2a", 0, 0, 0], ["Cd", "2d", 0, 0.5, 0.5], ["I", "4i", 0.1258, 0, 0.7733], ["I", "4i", 0.3697, 0, 0.6823]], "relaxed_in": "r²SCAN+rVV10", "before_relaxation": {"source": "a calculated one, made by putting other elements into a structure from the Materials Project or the Crystallography Open Database and relaxing it with the learned potential PET-OMat", "space_group": "C2/m", "cell": {"a": 16.837, "b": 4.501, "c": 7.893, "beta": 117.73}, "sites": [["Pb", "2a", 0, 0, 0], ["Cd", "2d", 0, 0.5, 0.5], ["I", "4i", 0.1159, 0, 0.7648], ["I", "4i", 0.3784, 0, 0.6889]]}}, "values": {"formation_energy_eV_per_atom": -0.706, "energy_above_hull_meV_per_atom": 16, "cohesive_energy_eV_per_atom": 2.41, "band_gap_eV": 2.36, "gap_is_direct": false, "least_direct_gap_eV": 2.86, "density_g_per_cm3": 5.82, "volume_Å3_per_atom": 39.34, "magnetic_order": "none", "formation_energy_with_spin_orbit_eV_per_atom": -0.655, "band_gap_with_spin_orbit_eV": 2.21, "least_direct_gap_with_spin_orbit_eV": 2.3, "dimensions_of_bonding": 2, "is_polar": false, "nearest_neighbours_Å": {"Cd–I": 3.0, "Pb–I": 3.21}, "neighbours": {"Pb": "6 I (4 at 3.21 and 2 at 3.22 Å) [PbI₆ octahedron, angles 85 to 95°]", "Cd": "6 I (2 at 3.00 and 4 at 3.04 Å) [CdI₆ octahedron]", "I1": "2 Cd at 3.04 Å and 1 Pb at 3.22 Å", "I2": "1 Cd at 3.00 Å and 2 Pb at 3.21 Å"}, "lowest_mixture_of_other_formulas": [{"formula": "CdI2", "space_group": "P6_3mc", "share_of_atoms": 0.5, "formation_energy_eV_per_atom": -0.71, "structure_is_from": "the Materials Project"}, {"formula": "PbI2", "space_group": "P6_3mc", "share_of_atoms": 0.5, "formation_energy_eV_per_atom": -0.732, "structure_is_from": "the Materials Project"}], "energy_above_that_mixture_meV_per_atom": 16}, "notes_on_the_results": {"notes": ["Through its 6 I, Pb shares edges with 2 Pb and 4 Cd. Through its 6 I, Cd shares edges with 4 Pb and 2 Cd.", "The strongest bonds, judged by their lengths, form layers, and the shortest contact between those is I–I at 4.12 Å.", "No moments survive from a start with parallel spins.", "The band gap is indirect, from the zone-boundary point k = (0, 0, 0.5) to Γ. The least direct gap lies at the zone-boundary point k = (0, 0, 0.5). Here k is in the reciprocal axes of the conventional cell."]}, "run_times": {"relaxation_and_ground_state": ["r²SCAN+rVV10 single point, 2 runs (6 atoms): 8 s (24 k-points) and 13 s (45 k-points, spin-polarised) on 4 vCPUs (Intel Xeon).", "r²SCAN+rVV10 relaxation, 2 runs (6 atoms): 30 s (45 k-points, 7 steps) and 40 s (200 k-points, 4 steps) on 4 vCPUs (Intel Xeon).", "r²SCAN+rVV10 single point with band energies, 2 runs (6 atoms, 48 k-points): 6 s (bands at 22 k-points) and 12 s (bands at 93 k-points) on 4 vCPUs (AMD EPYC).", "r²SCAN+rVV10+SOC single point with band energies (6 atoms, 24 k-points, bands at 10 k-points): 14 s on 4 vCPUs (Intel Xeon 6975P-C).", "r²SCAN+rVV10+SOC single point with band energies (6 atoms, 24 k-points, with a search for the band edges over many further k-points): 3 s on one H100 GPU.", "Together these used 8.2 vCPU-minutes and 3 s of an H100."]}}